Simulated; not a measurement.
{"formula": "Cs3ScSb2", "space_group": "Ibam", "property": "electric field gradients and quadrupole couplings", "method": {"name": "r²SCAN+rVV10", "program": "dft", "known_error": "In our tests on 74 crystals, 83 quadrupole couplings of various elements lay typically 10% from the measured ones, and within 25% four times in five, though small ones can be far off."}, "notes": ["The gradients are for atoms at rest. Vzz is the tensor's principal value of largest size. A coupling is the size of eQVzz/h, for the isotope's tabulated quadrupole moment Q (Stone, IAEA, INDC(NDS)-0833, 2021). A site's number counts its element's sites in the structure's order.", "Spin–orbit coupling is left out, which can move the gradients at and beside Sb. In our tests it moved some heavy elements' by next to nothing, and Bi's in Bi₂Se₃ by over half.", "The remaining notes are on the crystal's structure and ground state.", "Without spin–orbit coupling, a narrow gap in r²SCAN+rVV10 of a compound of Sb, Te, Hg or Tl can be too wide as well as too narrow."], "values": {"sites": {"Cs1": {"Vzz_1e21_V_per_m2": -17.3, "asymmetry": 0.09, "isotope": "133Cs", "quadrupole_coupling_size_MHz": 1.43, "highest_NQR_line_MHz": 0.307}, "Cs2": {"Vzz_1e21_V_per_m2": 9.38, "asymmetry": 0.73, "isotope": "133Cs", "quadrupole_coupling_size_MHz": 0.778, "highest_NQR_line_MHz": 0.157}, "Sc": {"Vzz_1e21_V_per_m2": -2.01, "asymmetry": 0.46, "isotope": "45Sc", "quadrupole_coupling_size_MHz": 10.7, "highest_NQR_line_MHz": 2.24}, "Sb": {"Vzz_1e21_V_per_m2": 5.91, "asymmetry": 0.4, "Vzz_axis": "at 82° to its shortest bond (to Sc)", "isotope": "121Sb", "quadrupole_coupling_size_MHz": 77.5, "highest_NQR_line_MHz": 22.6}}}, "structure": {"cell": {"a": 8.991, "b": 16.559, "c": 7.503}, "sites": [["Cs", "4a", 0, 0, 0.25], ["Cs", "8j", 0.2254, 0.3207, 0], ["Sc", "4b", 0.5, 0, 0.25], ["Sb", "8j", 0.1771, 0.592, 0]], "relaxed_in": "r²SCAN+rVV10", "starting_structure": "a guess, made by putting other elements into another crystal's structure, and relaxing or resizing it with learned potentials"}, "ground_state": {"method": "r²SCAN+rVV10", "program": "dft", "energy_above_hull_meV_per_atom": 0, "magnetic_order": "none"}, "notes_on_the_results": {"notes": ["By Löwdin's projections, Sb's p orbital along the axis of Vzz holds 1.33 electrons, and the two across it 1.37 each on average. These counts move charge from anions to cations, so they compare only between sites with like neighbours, and to about 0.03 electron. In our tests an imbalance of under 0.2 electron followed the gradient poorly."]}, "run_times": {"this_property": ["r²SCAN+rVV10 single point with electric field gradients (12 atoms, 75 k-points): 63 s on 4 vCPUs (Intel Xeon).", "r²SCAN+rVV10 single point (12 atoms, 75 k-points): 2.0 min on 4 vCPUs (Intel Xeon).", "Together these used 12 vCPU-minutes."]}}